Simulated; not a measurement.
{"formula": "LiNO2·H2O", "space_group": "P2_1/c", "property": "electronic permittivity and Born charges", "method": {"name": "HSE06 perturbation theory, with the ions held, on the structure from r²SCAN+rVV10", "program": "dft", "known_error": "In our tests of HSE06 on 19 crystals without moments, the electronic permittivity was typically 2% from the measured one, and at worst 35% too low, but no tested crystal was molecular or hydrogen-bonded."}, "notes": ["The indices and the reflectance, at normal incidence, hold well below the gap and above the vibrations, and the polarisability is by Clausius and Mossotti's relation. A single permittivity is a mean over directions, and the single index and the reflectance follow from the mean electronic permittivity. The principal indices are listed lowest first, and the birefringence is their spread.", "Tensors have x along a and y in the plane of a and b, and a Born tensor is that of the atom at its site's listed position, with a row for each direction of the field. An element's sites are numbered in the structure's order.", "The structure's stability wasn't tested in HSE06.", "The remaining notes are on the crystal's structure and ground state.", "The gap in r²SCAN+rVV10 is typically 20 to 30% too narrow, by our tests."], "values": {"electronic_permittivity": 2.15, "refractive_index": 1.47, "principal_refractive_indices": [1.372, 1.454, 1.565], "birefringence": 0.193, "reflectance_below_the_gap": 0.036, "electronic_polarisability_Å3_per_formula_unit": 4.52, "electronic_permittivity_tensor": [[1.89, 0, -0.04], [0, 2.45, 0], [-0.04, 0, 2.1]], "born_charges_e": [{"site": "Li", "mean": 1.02, "tensor": [[1.0, 0.12, -0.06], [0.04, 0.99, -0.16], [-0.03, -0.01, 1.07]]}, {"site": "N", "mean": 0.91, "tensor": [[0.37, -0.72, -0.12], [-0.88, 2.22, 0.33], [-0.18, 0.24, 0.13]]}, {"site": "H1", "mean": 0.67, "tensor": [[0.37, 0.05, 0.01], [0.08, 1.29, 0.3], [0.02, 0.2, 0.36]]}, {"site": "H2", "mean": 0.62, "tensor": [[0.34, -0.03, -0.02], [0.01, 0.35, 0.2], [-0.01, 0.23, 1.17]]}, {"site": "O1", "mean": -1.03, "tensor": [[-0.55, 0.4, -0.15], [0.35, -1.85, 0.6], [0.09, -0.06, -0.69]]}, {"site": "O2", "mean": -1.02, "tensor": [[-0.58, 0.32, 0.32], [0.6, -1.73, -0.74], [0.12, 0, -0.76]]}, {"site": "O3", "mean": -1.17, "tensor": [[-0.94, 0.03, 0.03], [-0.04, -1.28, -0.25], [-0.02, -0.21, -1.27]]}]}, "structure": {"cell": {"a": 3.236, "b": 14.029, "c": 6.398, "beta": 109.63}, "sites": [["Li", "4e", 0.1178, 0.1652, 0.3577], ["N", "4e", 0.2474, 0.1395, 0.7703], ["H", "4e", 0.429, 0.5369, 0.2412], ["H", "4e", 0.5808, 0.6146, 0.434], ["O", "4e", 0.1035, 0.2174, 0.6776], ["O", "4e", 0.3148, 0.0782, 0.6438], ["O", "4e", 0.4654, 0.6058, 0.2717]], "relaxed_in": "r²SCAN+rVV10", "starting_structure": "a measured one from the Crystallography Open Database"}, "ground_state": {"method": "r²SCAN+rVV10", "program": "dft", "energy_above_hull_meV_per_atom": 78, "magnetic_order": "none"}, "notes_on_the_results": {"notes": ["Light that passes straight through the layers has indices of 1.372 and 1.454, which differ by 0.082.", "The remaining notes are on the crystal's structure and ground state.", "Its volume ends 7% smaller than in the measured structure from which it began. The calculation leaves out thermal and zero-point expansion."]}, "run_times": {"this_property": ["HSE06 single point (28 atoms, 10 k-points): 12 s on 16 vCPUs (Intel Xeon).", "HSE06 DFPT permittivity and Born charges with their ground state (28 atoms, 10 k-points, further k-points of its own for the field's response): 49 s on 16 vCPUs (Intel Xeon).", "Together these used 16 vCPU-minutes."]}}